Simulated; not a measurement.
{"formula": "AgMnSnTe3", "space_group": "P2_1/m", "property": "magnetic ground state among collinear orders", "method": {"name": "r²SCAN+rVV10", "program": "dft", "known_error": "On metals of V to Ni other than oxides and halides in our tests, it told rightly whether a magnet has a net moment or is an antiferromagnet in 82 of 96, made strong magnets' net moments 14% too large on average, and gave moments to 13 of 22 that have no magnetic order. Its competing phases and elements may have used any of our builds. Put on one zero, their energies agreed within 0.13 meV per atom in nine of ten, but about one magnetic run in fifty ended in another state."}, "notes": ["The moments are spins alone, and a site's is that within a sphere whose radius is about 0.4 of its atom's shortest bond.", "A label such as Te1 counts that element's sites, in the structure's order.", "The values with spin–orbit coupling rest on a further run, with no atom moved and the spins started along c. All the others leave it out.", "The polarisation is averaged over about 0.1 eV.", "Moments that are too large can reverse the polarisation's sign, as they do in iron.", "In our tests, without rVV10, r²SCAN made most magnetic metals' net moments too large, a few by over half. A weak moment can be several times too large, and even a large one may not be real."], "caution": "Some of these results are doubtful; see the notes after them.", "values": {"magnetic_order": "ferromagnetic", "kind_of_order_is_decided_in_this_method": true, "net_moment_μB_per_formula_unit": 4.05, "magnetisation_T": 0.29, "site_moments_μB": {"Mn": 4.13, "Te1": -0.1, "Te2": -0.11, "Te3": -0.04}, "spin_polarisation_at_fermi_level_percent": 53, "with_spin_orbit": {"sizes_of_spin_moments_μB": {"Mn": 4.14}, "net_spin_moment_μB_per_formula_unit": 4.05}, "without_it_on_the_same_k_points": {"sizes_of_spin_moments_μB": {"Mn": 4.13}, "net_spin_moment_μB_per_formula_unit": 4.0}, "list_of_orders": [{"order": "parallel spins", "energy_meV_per_magnetic_atom": 0}, {"order": "spins opposed in none of the Mn–Mn pairs at 4.05 Å, all at 4.10 Å, all at 6.52 Å and none at 8.24 Å", "energy_meV_per_magnetic_atom": 10.2}, {"order": "spins opposed in none of the Mn–Mn pairs at 4.05 Å, none at 4.10 Å, none at 6.52 Å and all at 8.24 Å", "energy_meV_per_magnetic_atom": 10.2}, {"order": "spins opposed in none of the Mn–Mn pairs at 4.05 Å, all at 4.10 Å, all at 6.52 Å and all at 8.24 Å", "energy_meV_per_magnetic_atom": 16.3}, {"order": "spins opposed in all of the Mn–Mn pairs at 4.05 Å, half at 4.10 Å, half at 6.52 Å and half at 8.24 Å", "energy_meV_per_magnetic_atom": 26}]}, "structure": {"cell": {"a": 7.851, "b": 4.052, "c": 10.841, "beta": 107.08}, "sites": [["Ag", "2e", 0.0906, 0.25, 0.0993], ["Mn", "2e", 0.6993, 0.25, 0.632], ["Sn", "2e", 0.3103, 0.25, 0.8118], ["Te", "2e", 0.0604, 0.25, 0.3465], ["Te", "2e", 0.5444, 0.25, 0.3615], ["Te", "2e", 0.7033, 0.25, 0.9766]], "relaxed_in": "r²SCAN+rVV10", "starting_structure": "a calculated one from the Alexandria database"}, "ground_state": {"method": "r²SCAN+rVV10", "program": "dft", "energy_above_hull_meV_per_atom": 87}, "notes_on_the_results": {"notes": ["By their coarse meshes of k-points, the list's energies can be several meV off.", "This is the lowest state found from ten collinear starts. The list's distances and energies, per Mn, are from rougher runs with fewer k-points, on the structure relaxed from parallel spins. With the two compared states relaxed and with the full k-points, the best other state lies 8.8 meV per Mn higher. The list leaves out further states, from +17.7 up.", "By our own fit to the orders' energies, the couplings compete. So a non-collinear order, which this search leaves out, may be lower.", "It isn't a half-metal: the minority spin has a gap of 0.78 eV, but the Fermi level lies 0.15 eV below it."]}}